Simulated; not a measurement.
{"formula": "Ba2TbNbO6", "space_group": "I4/m", "property": "elastic stiffness", "method": {"name": "r²SCAN, from the stresses under small strains with the atoms relaxed, at 0 K", "program": "our DFT code", "known_error": "In our tests of r²SCAN on semiconductors and insulators without moments, the bulk modulus was typically 6% from the measured one (167 crystals), and the shear modulus 4%, mostly too high (57)."}, "notes": ["The remaining notes are on the crystal's structure and ground state.", "Tb is calculated as trivalent, with its 4f electrons held in the core, so their moment and levels are left out. Its PAW file is pslibrary's, regenerated with an added f projector that was set by agreement with VASP.", "Tb's filled 4f level can really lie above the anions' bands, and narrow the gap greatly.", "The gap in r²SCAN is usually too narrow, unless a real 4f level lies inside it."], "caution": "Some of these results are doubtful; see the notes after them.", "values": {"bulk_modulus_GPa": null, "shear_modulus_GPa": null, "young_modulus_GPa": null, "poisson_ratio": null, "elastically_stable": null, "elastic_constants_GPa": null, "density_g_per_cm3": 6.8}, "structure": {"cell": {"a": 5.975, "c": 8.518}, "sites": [["Ba", "4d", 0, 0.5, 0.25], ["Tb", "2a", 0, 0, 0], ["Nb", "2b", 0, 0, 0.5], ["O", "4e", 0, 0, 0.2651], ["O", "8h", 0.2343, 0.2967, 0]], "relaxed_in": "r²SCAN", "starting_structure": "a measured one from the Crystallography Open Database"}, "ground_state": {"method": "r²SCAN", "program": "our DFT code", "energy_above_hull_meV_per_atom": 0, "magnetic_order_without_4f_moments": "none"}, "notes_on_the_results": {"notes": ["A strain of about 1% moves atoms by up to 0.35 Å, too far for the stresses to be taken as linear in it, so there are no reliable elastic constants. The crystal is very soft along that motion, or unstable. Atoms of the site O2, counting that element's sites in the structure's order, move furthest, one of them roughly along [1−1−1], under the strain ε₃ = −1%, ε₄ = −1.5%, ε₆ = −1.5% (x along a and y in the plane of a and b).", "A linear fit to the stresses all the same gives, in GPa, C₁₁ = 235, C₁₂ = 93.7, C₁₃ = 105, C₃₃ = 211, C₄₄ = 62.4, C₆₆ = 70.7, C₁₆ = −2.2 (atoms relaxed under strains of about 1%, x along a and y in the plane of a and b). Hill's mean of those gives a bulk modulus of 143 GPa and a shear modulus of 64.0 GPa. These numbers may be far off, and don't count as results."]}, "run_times": {"this_property": ["Our DFT code, r²SCAN relaxation in a fixed cell for the elastic constants, 4 runs (10 atoms, 5×5×5 k-mesh): from 11 s (4 steps) to 21 s (7 steps) on 16 vCPUs (AMD EPYC), summing to 60 s."]}}